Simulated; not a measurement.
{"series": "P in place of the Si on the dangling bonds in a stack of HfSiO₄ on Si(001)", "what_changes": "the site", "about": "These values are gathered from the members' own records, and the series may have further members that aren't given here. A pair of members is compared in the methods that have both. The methods disagree on it if two put it in opposite orders, each by more than any stated margin, and it's otherwise too close to tell if one is within that margin. Signs are counted likewise. A percentage is null where the mean size is within the margin. Agreement between methods doesn't show that they're right.", "quantities": [{"quantity": "the energy that passivation takes up, in eV, with atoms exchanged with their elements and the Fermi level at mid-gap in Si", "methods_and_checks": ["Plane-wave PAW DFT, with waves that fade out about a cutoff of 510 eV and end at 561, the one k-point (¼, ¼, ¼) and 0.01 eV of Gaussian smearing. The meta-GGA r²SCAN and the screened hybrid HSE06 each relaxed all the atoms, at a fixed lattice. The learned potential PET-MAD proposed the forms. Each defect is in its lowest held charge, and a group such as OH is whole unless a note says otherwise. A layer's band edges are calculated apart, in the same functional on a k-mesh, and lined up by the potential at its inner atoms. They are the bulk material's, and lack a thin layer's confinement, though a monolayer's are those of the lone sheet. A crystal's have r²SCAN's shift from spin–orbit coupling, which nothing else has, and a glass's lie in the tails of its bands. Against 10 measured activation energies of H₂'s reaction with dangling bonds and of the H's loss, with zero-point terms, HSE06 was 0.35 eV off on average (16% of their size). That missed our marks, but beat predicting no change between like cases. The others' mean misses were: HISS 0.36 eV (17%), r²SCAN 0.39 eV (18%). At the Si and Ge of a channel, its barriers counted from H₂ in the gas were on average 0.33 eV too low (21%), and its energies to free an H atom 0.48 eV too high (18%). Some of the measured barriers count from H₂ dissolved in the oxide, which could move that first error by 0.1 eV (6%) either way. Those are all in Si, SiGe, SiC or SiO₂, and no other material's, passivant's or step's energy was checked. r²SCAN's anharmonic X–H stretches were on average 2.6% from 12 measured ones, some of them on free surfaces. That failed our check, as it did no better between like cases than predicting no change. Against 10 measured levels of dangling bonds at Si and SiC under SiO₂, HSE06 was 0.58 eV off on average (28% of the gap). That failed our check, as it did no better between like cases than predicting no change. On Si its +1/0 levels were on average 0.31 eV too low (28%), and its 0/−1 levels 0.13 eV too high (12%). On SiC those of a C adatom over a second-layer C, which may not be the measured centre, were 2.01 eV too high (62%). Against 46 measured levels of main-group defects in bulk crystals, placed in the middle of such stacks' channels, HSE06 gave a value for 43, and was 0.13 eV off on average (7% of the gap). That missed our marks, but beat predicting no change between like cases. Against 24 measured levels of transition metals placed likewise, HSE06 was 0.18 eV off on average (13% of the gap). That passed our check. Against 9 measured levels in insulators, which are less surely assigned, HSE06 gave a value for 7, and was 0.54 eV off on average (8% of the insulator's calculated gap), mostly too low. That missed our marks, but beat predicting no change between like cases. Against 36 measured valence offsets at insulators, HSE06 was 0.73 eV off on average (36% of their size), mostly too low. That missed our marks, but beat predicting no change between like cases. HSE06's isotropic hyperfine couplings were a median of 22% from 9 measured ones. That missed our marks, but beat predicting no change between like cases."], "members": [{"member": "a dangling bond on Si, backed by three Si, at H114, 0.7 Å into the Si from interface 1, the upper (001) face of Si under HfSiO₄", "HSE06": -1.45, "HISS": -1.46, "r²SCAN": -1.4}, {"member": "a dangling bond on Si, backed by three Si, at H126, 0.6 Å into the Si from interface 2, the lower (001) face of Si under HfSiO₄", "HSE06": -1.43, "HISS": -1.45, "r²SCAN": -1.38}, {"member": "a dangling bond on Si, backed by two Si and one O, at H108, 0.7 Å into the Si from interface 1, the upper (001) face of Si under HfSiO₄", "HSE06": -0.52, "HISS": -0.52, "r²SCAN": -0.42}, {"member": "a dangling bond on Si, backed by two Si and one O, at H120, 0.6 Å into the Si from interface 2, the lower (001) face of Si under HfSiO₄", "note": "Bare: In r²SCAN charge −1 lies 1.27 eV lower, by its relaxation alone, once the defect has moved to a site nearby, which isn't counted here.", "HSE06": -0.44, "HISS": -0.44, "r²SCAN": -0.34}], "agreement": {"margin": 0.05, "all methods": {"on_each_member's_sign": {"agree": 4, "disagree": 0}, "on_each_pair's_order": {"agree": 5, "disagree": 0, "too_close_to_tell": 1}}, "HISS against HSE06": {"on_each_member's_sign": {"agree": 4, "disagree": 0}, "on_each_pair's_order": {"agree": 5, "disagree": 0, "too_close_to_tell": 1}, "mean_difference": -0.0075, "mean_absolute_difference_as_percent_of_the_mean_size": 0.8, "mean_absolute_difference_in_changes_between_members_as_percent_of_their_mean_size": 1.8}, "r²SCAN against HSE06": {"on_each_member's_sign": {"agree": 4, "disagree": 0}, "on_each_pair's_order": {"agree": 5, "disagree": 0, "too_close_to_tell": 1}, "mean_difference": 0.075, "mean_absolute_difference_as_percent_of_the_mean_size": 7.8, "mean_absolute_difference_in_changes_between_members_as_percent_of_their_mean_size": 5.1}}}]}